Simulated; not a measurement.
{"material": "amorphous In₁₈As₆Te₅₈Se₁₈", "family": "selector and phase-change alloys", "design": {"base": "Te", "second": "Se", "second_percent": 18, "third": "In", "third_percent": 18, "fourth": "As", "fourth_percent": 6}, "nominal_atomic_percent": {"As": 6.0, "In": 18.0, "Se": 18.0, "Te": 58.0}, "method": "One cell of this glass, which learned potentials quenched from the melt and DFT then relaxed. One cell's values scatter about the glass's. The melts were cooled under a load, which was chosen to bring six trial glasses near their measured densities. So fast a quench leaves more disorder than a real glass has, and the composition may really crystallise or unmix. VASP then calculated the cells in r²SCAN+rVV10 at one k-point, without spin. A cell counts as relaxed if no force is over 0.15 eV/Å. A learned potential proposes how the ions follow a strain or a field, and directions in which it slides are pinned. That can leave one cell's modulus a fifth too high. The moduli are Voigt's averages, an upper bound. Neighbours are counted within 0.4 Å of the sum of their covalent radii but not across four-membered rings, and their means are over the atoms. The mean bond length averages each kind of bond's median. The formation energy is from the elements' crystals and molecules, whose runs had their own cutoff and k-meshes, with no correction. The electrons' responses are plain r²SCAN's. The spectrum is of independent electrons on a finer mesh, with the empty bands raised by HSE06's shift. Tauc's line is fitted where α is 100,000 to 400,000 per cm. The index is at 1550 nm, from that spectrum alone. The index leaves out the defects' absorption, below the Tauc gap or under 0.25 eV in r²SCAN. A nearly gapless cell's index can be a fifth from the others'.", "check_against_measurements": {"summary": "Against measurements on chalcogenide films and glasses, this method's mean error, and its root-mean-square error in a change, were: density 3% low and 4% (32 cases, and 1 with no value); Young's modulus 14% low and 20% (32 cases); index 7% high and 11% (18 cases); dielectric constant κ 4% high and 24% (8 cases, and 2 with no value); Tauc gap 22% low and 29% (27 cases). Over amorphous materials of all sorts, they were 1% high and 2% for 50 bond lengths, and 1% high and 13% for 53 coordination numbers. Between like materials the Tauc gap did no better than predicting no change. There were too few cases to judge dielectric constant κ. No formation energy or thermal conductivity was compared.", "properties": {"density": {"bar": "met", "least_change_taken_as_resolved": "10%"}, "Young's modulus": {"bar": "missed, with an error in a change of 20%, against a bar of 13% and 44% for predicting no change", "least_change_taken_as_resolved": "22%"}, "refractive index": {"bar": "missed, with an error in a change of 11%, against a bar of 3.5% and 22% for predicting no change", "least_change_taken_as_resolved": "13%"}, "mean bond length": {"bar": "missed, with an error in a change of 2.7% among films, against a bar of 2% and 22% for predicting no change", "least_change_taken_as_resolved": "4%"}, "mean coordination number": {"bar": "missed, with an error in a change of 13% (15% among films), against a bar of 10% and 69% for predicting no change", "least_change_taken_as_resolved": "17%"}}, "failed": {"Tauc gap, between like materials": "an error in a change of 29%, against a bar of 9% and 24% for predicting no change"}}, "atoms_in_the_cell": {"As": 6, "In": 18, "Se": 18, "Te": 58}, "density_g_per_cm3": 5.645, "youngs_modulus_gpa": 21.185, "mean_coordination": 2.92, "mean_bond_length_angstrom": 2.787, "formation_energy_ev_per_atom": -0.139, "bulk_modulus_gpa": 17.463, "shear_modulus_gpa": 8.162, "failures": [], "structure_from_the_learned_potential": {"cubic_cell_side_angstrom": 14.796, "positions_angstrom": {"As": [[13.744, 4.056, 10.919], [7.325, 10.971, 5.062], [10.764, 8.003, 4.973], [2.3, 13.979, 3.857], [1.656, 9.837, 7.629], [10.831, 13.956, 10.557]], "In": [[14.201, 3.684, 2.074], [2.755, 1.494, 6.892], [12.266, 0.225, 4.265], [5.191, 0.653, 0.488], [0.202, 5.844, 14.139], [11.499, 11.379, 3.891], [9.755, 9.914, 12.788], [8.25, 13.71, 13.266], [8.545, 12.111, 1.632], [10.088, 13.239, 6.837], [2.667, 2.955, 13.351], [3.215, 5.789, 1.697], [13.79, 12.536, 6.75], [4.547, 0.086, 11.493], [1.967, 13.793, 13.68], [8.069, 2.26, 11.294], [6.344, 4.83, 13.714], [10.311, 5.609, 12.547]], "Se": [[8.744, 3.653, 13.424], [14.487, 3.291, 14.23], [5.3, 2.247, 12.968], [11.587, 10.902, 6.547], [10.766, 14.128, 12.915], [3.827, 2.33, 4.671], [0.405, 6.128, 1.938], [0.059, 11.235, 8.721], [8.733, 9.987, 3.357], [4.547, 13.35, 13.828], [9.822, 13.532, 4.281], [2.934, 5.549, 13.759], [12.337, 14.735, 7.025], [7.774, 11.213, 13.946], [8.6, 11.769, 8.517], [12.029, 6.558, 6.495], [13.882, 12.808, 4.146], [7.263, 14.561, 11.025]], "Te": [[2.863, 10.011, 10.752], [5.952, 14.201, 7.124], [7.95, 0.171, 0.951], [3.231, 4.059, 10.043], [8.035, 1.968, 4.379], [8.43, 7.642, 11.776], [13.536, 4.337, 5.298], [9.413, 6.29, 3.429], [2.553, 11.563, 2.751], [13.643, 2.422, 8.873], [4.013, 5.72, 6.755], [5.705, 12.043, 8.898], [11.056, 3.099, 4.756], [3.206, 12.847, 9.935], [0.045, 1.966, 4.189], [5.794, 11.823, 2.997], [5.142, 7.909, 1.992], [1.743, 7.114, 10.819], [12.518, 8.704, 3.233], [11.905, 9.108, 14.447], [11.357, 3.305, 1.935], [11.718, 0.251, 1.405], [3.434, 9.441, 0.176], [5.924, 3.844, 5.504], [2.714, 1.939, 1.238], [10.008, 5.478, 7.82], [13.467, 13.799, 10.564], [9.022, 9.417, 7.541], [5.447, 3.862, 1.513], [4.942, 14.479, 3.629], [8.346, 0.756, 7.499], [10.69, 1.895, 10.131], [1.16, 3.655, 7.898], [11.445, 6.375, 0.204], [4.667, 1.825, 8.952], [10.985, 10.814, 10.457], [2.205, 13.574, 6.502], [2.196, 8.584, 4.034], [7.003, 7.564, 14.426], [2.329, 5.767, 4.597], [4.887, 9.06, 12.558], [0.67, 7.483, 8.267], [11.4, 12.213, 1.09], [1.636, 0.954, 11.696], [0.06, 11.411, 1.432], [7.986, 6.136, 5.774], [0.021, 9.222, 5.545], [14.347, 7.902, 12.438], [0.696, 0.012, 1.108], [11.934, 5.863, 10.242], [12.272, 2.525, 12.467], [13.25, 11.367, 11.939], [7.352, 4.227, 9.392], [1.201, 11.087, 13.665], [6.48, 8.495, 8.215], [5.486, 9.148, 5.697], [5.604, 5.633, 10.989], [8.188, 3.642, 2.15]]}}, "structure_relaxed_by_dft": {"cubic_cell_side_angstrom": 14.941, "positions_angstrom": {"As": [[13.794, 4.089, 11.009], [7.572, 11.13, 5.151], [10.865, 7.927, 4.963], [2.417, 14.259, 3.934], [1.618, 9.983, 7.689], [10.87, 14.031, 10.674]], "In": [[14.492, 3.541, 1.838], [2.802, 1.431, 7.101], [12.343, 0.16, 4.279], [5.334, 0.717, 0.33], [0.274, 6.057, 14.222], [11.532, 11.447, 3.943], [9.924, 10.039, 12.978], [8.373, 13.843, 13.449], [8.595, 12.327, 1.746], [10.182, 13.405, 6.892], [2.592, 2.956, 13.545], [3.211, 5.847, 1.679], [13.93, 12.695, 6.749], [4.505, 0.017, 11.621], [1.892, 13.911, 13.939], [8.1, 2.268, 11.534], [6.348, 4.871, 13.868], [10.412, 5.662, 12.702]], "Se": [[8.803, 3.728, 13.638], [14.738, 3.472, 14.138], [5.312, 2.324, 13.032], [11.641, 11.047, 6.595], [10.892, 14.214, 13.037], [3.871, 2.379, 4.891], [0.431, 6.086, 1.924], [14.933, 11.389, 8.765], [8.945, 10.126, 3.396], [4.532, 13.503, 13.987], [9.923, 13.724, 4.31], [3.017, 5.58, 13.916], [12.454, 14.9, 7.06], [7.919, 11.343, 14.169], [8.727, 11.847, 8.601], [12.005, 6.549, 6.532], [13.946, 12.887, 4.137], [7.295, 14.696, 11.237]], "Te": [[2.983, 10.031, 10.907], [6.047, 14.131, 7.273], [8.084, 0.303, 0.956], [3.335, 4.041, 10.122], [8.084, 2.091, 4.72], [8.521, 7.74, 12.026], [13.736, 4.232, 5.351], [9.231, 6.293, 3.414], [2.636, 11.905, 2.627], [13.828, 2.406, 8.996], [3.841, 5.756, 6.864], [5.888, 12.114, 9.171], [11.296, 3.161, 4.518], [3.292, 12.839, 10.037], [0.091, 2.021, 4.155], [5.942, 12.049, 3.065], [5.094, 7.943, 2.003], [1.887, 7.055, 10.823], [12.644, 8.706, 3.299], [12.285, 9.11, 14.328], [11.627, 3.382, 1.747], [12.046, 0.123, 1.311], [3.417, 9.449, 0.241], [5.827, 3.998, 5.714], [2.819, 1.849, 1.264], [9.889, 5.597, 7.934], [13.523, 13.974, 10.615], [9.078, 9.593, 7.367], [5.48, 3.838, 1.579], [5.068, 14.682, 3.844], [8.39, 0.702, 7.616], [10.706, 1.864, 10.281], [1.155, 3.643, 7.965], [11.655, 6.499, 0.17], [4.775, 1.761, 9.1], [11.109, 10.903, 10.589], [2.128, 13.69, 6.545], [2.248, 8.686, 4.029], [7.096, 7.589, 14.595], [2.272, 5.925, 4.631], [4.937, 9.132, 12.754], [0.737, 7.576, 8.34], [11.453, 12.315, 1.128], [1.647, 0.875, 11.862], [0.154, 11.305, 1.443], [7.912, 6.492, 5.909], [0.064, 9.307, 5.588], [14.556, 7.99, 12.364], [0.449, 0.209, 1.103], [11.912, 5.845, 10.278], [12.341, 2.516, 12.518], [13.435, 11.522, 12.021], [7.467, 4.244, 9.57], [1.202, 11.162, 13.782], [6.536, 8.564, 8.125], [5.493, 9.619, 5.742], [5.651, 5.683, 11.067], [8.19, 3.737, 2.412]]}}, "run_times": ["melt and quench on a learned NEP in LAMMPS, and an anneal on PET-MAD-S 1.6, 6 runs (100 atoms): 723 to 1,021 s each on 4 vCPUs (AMD EPYC, Intel Xeon).", "r²SCAN+rVV10 relaxation in VASP, 6 runs (100 atoms): 1,138 to 2,598 s each on 16 vCPUs (AMD EPYC, Intel Xeon).", "r²SCAN response to a field in VASP, 4 runs (100 atoms): 1,973 to 4,988 s each on 16 vCPUs (AMD EPYC, Intel Xeon).", "r²SCAN+rVV10 force constants in VASP, 4 runs (100 atoms): 572 to 1,385 s each on 16 vCPUs (AMD EPYC, Intel Xeon).", "r²SCAN+rVV10 elastic constants in VASP, 6 runs (100 atoms): 957 to 1,711 s each on 16 vCPUs (AMD EPYC, Intel Xeon).", "HSE06 levels in VASP, 4 runs (100 atoms): 207 to 286 s each on 16 vCPUs (Intel Xeon).", "r²SCAN optical spectrum in VASP, 4 runs (100 atoms): 775 to 1,187 s each on 16 vCPUs (AMD EPYC)."]}